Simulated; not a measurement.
{"formula": "C9H9NO3", "space_group": "P-1", "property": "spin–orbit splittings at the band edges", "method": {"name": "r²SCAN with spin–orbit coupling", "program": "dft", "known_error": "In our tests on 11 semiconductors with no atom heavier than tellurium, r²SCAN's split-off energies were typically 5% under the measured ones (in Carrier and Wei, arXiv:cond-mat/0403409), while its gaps are usually too narrow, and its spin splittings have had only one test against measurement (Sakano et al., arXiv:1205.3005)."}, "notes": ["The bands, and so the gap, were made self-consistent with spin–orbit coupling, with no atom moved.", "The crystal has an inversion, which with time reversal keeps every level twofold, so no band's spins are split.", "Coordinates of k are in the reciprocal axes of the conventional cell."], "caution": "The crystal's structure or ground state is in some doubt; see the notes after the results.", "structure": {"cell": {"a": 5.546, "b": 8.226, "c": 9.309, "alpha": 105.48, "beta": 90.8, "gamma": 98.91}, "sites": [["C", "2i", 0.0114, 0.3532, 0.1948], ["C", "2i", 0.0716, 0.1879, 0.9429], ["C", "2i", 0.1371, 0.7611, 0.109], ["C", "2i", 0.1406, 0.2466, 0.0961], ["C", "2i", 0.1814, 0.0188, 0.697], ["C", "2i", 0.1939, 0.5967, 0.8591], ["C", "2i", 0.214, 0.0783, 0.8471], ["C", "2i", 0.2661, 0.4286, 0.618], ["C", "2i", 0.2673, 0.6558, 0.0118], ["H", "2i", 0.0428, 0.0448, 0.6275], ["H", "2i", 0.0714, 0.397, 0.3118], ["H", "2i", 0.0798, 0.3572, 0.5986], ["H", "2i", 0.1979, 0.8055, 0.2261], ["H", "2i", 0.2831, 0.5347, 0.5667], ["H", "2i", 0.2987, 0.2071, 0.1381], ["H", "2i", 0.3618, 0.0383, 0.8998], ["H", "2i", 0.3947, 0.3436, 0.5724], ["H", "2i", 0.4256, 0.6153, 0.0522], ["O", "2i", 0.2811, 0.848, 0.4794], ["O", "2i", 0.3312, 0.4921, 0.7745], ["O", "2i", 0.5035, 0.1372, 0.3195], ["N", "2i", 0.3293, 0.9052, 0.6167]], "relaxed_in": "r²SCAN+rVV10", "starting_structure": "a measured one from the Crystallography Open Database"}, "values": {"r²SCAN_gap_without_the_coupling_eV": 1.88, "r²SCAN_gap_with_the_coupling_eV": 1.88, "valence_top_at": "zone-boundary point k = (0.5, 0, −0.5)", "conduction_bottom_at": "near k = (0.23, 0, 0.4)", "valence_spin_splitting_meV": 0, "valence_spin_splitting_coefficient_α_eV_Å": 0, "conduction_spin_splitting_meV": 0, "conduction_spin_splitting_coefficient_α_eV_Å": 0}, "ground_state": {"method": "r²SCAN+rVV10", "program": "dft", "energy_above_hull_meV_per_atom": 374, "magnetic_order": "none"}, "notes_on_the_results": {"notes": ["Without the coupling, neither edge is a threefold level that lies clear of the other bands, so no split-off energy is given.", "The remaining notes are on the crystal's structure and ground state.", "Its volume ends 5% smaller than in the measured structure from which it began. The calculation leaves out thermal and zero-point expansion.", "In our tests on crystals of molecules, so narrow a gap in r²SCAN+rVV10 was typically 25 to 40% narrower than HSE06's, which may itself be too narrow."]}, "run_times": {"this_property": ["r²SCAN single point, 2 runs (44 atoms): 8 s (24 k-points) and 12 s (96 k-points) on 16 vCPUs (AMD EPYC).", "r²SCAN single point with band energies, 3 runs (44 atoms, 24 k-points): from 7 s (bands at 38 k-points) to 19 s (bands at 114 k-points) on 16 vCPUs (AMD EPYC), summing to 34 s.", "r²SCAN+SOC single point with band energies (44 atoms, 24 k-points, with a search for the band edges over many further k-points): 17 s on 16 vCPUs (AMD EPYC).", "Together these used 19 vCPU-minutes."]}}